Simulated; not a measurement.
{"formula": "Cr3GeN", "space_group": "P-42_1m", "property": "optical response and colour of a metal", "method": {"name": "r²SCAN", "program": "dft", "known_error": "In our tests on 21 metals, its reflectance near 633 nm missed the measured one by 4 percentage points in the median, but by 19 to 28 in copper, TiN and AuAl₂, and in an earlier test by 38 in VN."}, "notes": ["The spectrum is that of independent particles, without local fields or spin–orbit coupling. The free electrons' damping isn't calculated, but taken as 0.1 eV. The transitions between bands are smeared by 0.1 eV, and their lifetimes, which would smooth peaks and dips, are left out.", "A reflectance is a flat surface's at normal incidence, and the colour is that of its mirror reflection in daylight. They and ε are means over polarisations. The film is free-standing and has that mean ε, and the sunlight is AM1.5G. The sphere is far smaller than the wavelength, and a value for a range is a mean over photon energy. The dip is the lowest clear local minimum from 390 to 750 nm, and its place is only rough.", "These are the figures of the magnetic order that is given, and can change much with that order. The plasma energy and colour can be far off if the moments are false.", "The lowest plasmon is taken as the first energy at which ε₁ rises through zero with an ε₂ under 2, or under 5 if that zero is sharp. The strongest peak of energy loss can lie far higher. Over 8 eV ε₁ often grazes zero, so the plasmon can be many eV wide, and another zero could have counted. Its energy hasn't been tested against measurement.", "The remaining notes are on the crystal's structure and ground state.", "A real form can lie above another if it is made at high pressure or temperature. DFT can also misrank two forms, as r²SCAN puts rutile above anatase, and hcp Co above bcc.", "r²SCAN can give a metal moments that are too large, or that the real one lacks, and can choose the wrong order.", "r²SCAN's large moments on Cr made several metals' volumes over 5% too large in our tests.", "r²SCAN puts the magnetic metals Cr, Fe and Co too low in energy beside many of their compounds, so this crystal's energy above the hull may be too high."], "caution": "The crystal's structure or ground state is in some doubt; see the notes after the results.", "values": {"unscreened_plasma_energy_of_free_electrons_eV": 2.04, "least_unscreened_plasma_energy_over_polarisations_eV": 1.45, "polarisation_of_plasmon_and_onset": "across c", "lowest_plasmon_eV": 16.41, "interband_onset_eV": null, "reflectance_percent": {"450 nm": 44, "550 nm": 47, "633 nm": 49, "650 nm": 49}, "permittivity_at_633_nm": {"ε1": 4.4, "ε2": 17}, "dip_in_reflectance": {"wavelength_nm": 420, "reflectance_percent": 41}, "interband_ε2": {"0.5 eV": 72, "0.75 eV": 40, "1 eV": 29, "1.25 eV": 21, "1.5 eV": 22, "2 eV": 17, "3 eV": 12, "5 eV": 9.4}, "colour_CIELAB": {"L*": 74, "a*": 1, "b*": 3, "C*": 3}, "sunlight_absorbed_by_an_opaque_piece_percent": 48, "daylight_through_a_10_nm_film_percent": 28, "width_of_hyperbolic_range_eV": 0.0, "absorption_of_a_small_sphere_in_water_um2_per_um3": {"400 to 700 nm": 14, "700 to 1350 nm": 5.7}, "mean_interband_ε2_from_800_to_2500_nm": 33}, "structure": {"cell": {"a": 5.583, "c": 4.032}, "sites": [["Cr", "2a", 0, 0, 0], ["Cr", "4e", 0.2135, 0.7135, 0.4344], ["Ge", "2c", 0, 0.5, 0.9505], ["N", "2b", 0, 0, 0.5]], "relaxed_in": "r²SCAN", "starting_structure": "a measured one from the Crystallography Open Database"}, "ground_state": {"method": "r²SCAN", "program": "dft", "energy_above_hull_meV_per_atom": 33, "magnetic_order": "antiferromagnetic"}, "notes_on_the_results": {"notes": ["The free electrons' plasma energy is 2.04 eV (2.3 across c and 1.5 along c). The plasmon is given for light polarised across c, where the crystal conducts best. That polarisation's ε₁ first rises through zero at 0.19 eV, but with an ε₂ of 184 that is too damped to count as a plasmon. The lowest zero that is sharp, or has little loss, is the plasmon at 16.41 eV.", "For light polarised across c, the ε₂ of the transitions between bands is already over 1 at 0.3 eV, the lowest energy that is looked at, so no onset is given. A clear window, in which it stays under 1 just above the plasmon, is looked for only where the plasmon lies under 5 eV.", "At 633 nm, depending on the polarisation, it reflects 50% across c and 46% along c, a contrast of 3 points by the unrounded values.", "The absorption of a small sphere of it in water has no strong, clear peak between 0.5 and 5 eV, but rises to 53 μm² per μm³ by 5 eV. The sphere's plasmon needs ε₁ near −3.5 and a small ε₂.", "From 0.38 eV to 1.22 eV, ε₁ is negative for one polarisation and positive for another, and that is the widest of several such stretches. But to count as hyperbolic it has to be larger in size than ε₂ in both, and no such range is 0.05 eV wide. Within that stretch it comes nearest at 0.68 eV, where ε is −16 + 55i across c and 11 + 39i along c.", "The remaining notes are on the crystal's structure and ground state.", "Its volume ends 8% larger than in the measured structure from which it began, which is beyond the usual error.", "Another structure of this formula, one built by analogy with a form of V₃GeN, in space group Cmcm, lies 17 meV per atom below the crystal."]}, "run_times": {"this_property": ["r²SCAN single point with independent-particle optics (20 atoms, 384 k-points, 140 empty bands, spin-polarised): 82 min on 16 vCPUs (AMD EPYC)."]}}